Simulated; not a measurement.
{"formula": "Bi4Te3", "space_group": "R-3m", "property": "phonon-limited electrical resistivity", "method": {"name": "An attempt at harmonic phonons and their coupling to the electrons by linear response in r²SCAN, without spin–orbit coupling", "program": "dft", "known_error": "In our tests it gave 0.35 to 1.6 times the measured resistivities of 37 compounds, and typically 0.85 times."}, "notes": ["The run wasn't on the structure given, but on the one to which it relaxes again in r²SCAN without dispersion forces."], "caution": "The crystal's structure or ground state is in some doubt; see the notes after the results.", "structure": {"cell": {"a": 4.449, "c": 42.437}, "sites": [["Bi", "6c", 0, 0, 0.1472], ["Bi", "6c", 0, 0, 0.2863], ["Te", "3a", 0, 0, 0], ["Te", "6c", 0, 0, 0.4205]], "relaxed_in": "r²SCAN+rVV10", "starting_structure": "a measured one from the Crystallography Open Database"}, "values": {"resistivity_300K_microohm_cm": null}, "ground_state": {"method": "r²SCAN+rVV10", "program": "dft", "energy_above_hull_meV_per_atom": 0, "magnetic_order": "none"}, "notes_on_the_results": {"notes": ["No value is given. On its mesh of k-points, and without spin–orbit coupling, r²SCAN gives it a gap of about 0.6 eV, so the linear response wasn't started. The crystal may be a semiconductor, or a semimetal whose small pockets that mesh misses.", "The remaining notes are on the crystal's structure and ground state.", "The ground state's bands, in r²SCAN+rVV10, touch or overlap only slightly, and that functional can close a real gap."]}, "run_times": {"this_property": ["r²SCAN single point (7 atoms, 49 k-points): 6 s on 4 vCPUs (AMD EPYC).", "r²SCAN relaxation, 2 runs (7 atoms): 15 s (100 k-points, 8 steps) and 18 s (169 k-points, 6 steps) on 4 vCPUs (AMD EPYC).", "Together these used 2.6 vCPU-minutes."]}}